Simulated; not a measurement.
{"formula": "Nb9VO25", "space_group": "I-4", "property": "orbital make-up of the electronic states", "method": {"name": "r²SCAN, with Löwdin's projections of the states", "program": "our DFT code", "known_error": "In our tests on 61 crystals, our DFT code and VASP agreed within 0.05 eV on a centre and 1 point on a share nine times in ten, but another choice of orbitals often changes a share by 10 to 60% of itself, and typically moves a centre by 0.1 eV, or by 0.3 for an early metal's d and 0.7 for a metal's p."}, "notes": ["Our DFT code projects the states on free atoms' orbitals, made orthogonal by Löwdin's method, and our own script averages over energy, so counts and shares are approximate.", "A shell's centre is the mean energy of the middle 80% of its filled states, over all its element's atoms, and its marks are the means around their 10% and 90% points. Its count includes its share of the bonds, so a formally empty shell has one too.", "What a shell has below the lowest energy that is counted, as in the 2s bands of N, O and F, is left out, so its count can be short.", "Energies are from the valence-band top, and states are counted down to −12 eV. A shell may have gaps between its marks, so its centre is a mean and needn't be a level. Weight in a distant band can pull a mark far out, and the centre too.", "The shares of the highest filled and the lowest empty state are means over any states that are degenerate with them. Those within 0.3 eV can differ, since a flatter band nearby can outweigh that state.", "The rest of the states lies in shells that aren't named, such as most elements' outer s, or in no orbital, as between the atoms. Most metals' empty p shells aren't projected on, so their neighbours' counts and shares take in part of that weight.", "The remaining notes are on the crystal's structure and ground state.", "In our tests on thirteen oxides of pentavalent V, the gap in r²SCAN was from 13% narrower than the measured one to 30% wider, and more often wider."], "values": {"filled_shells": {"Nb 4d": {"electrons_per_atom": 2.5, "centre_eV": -3.69, "lower_mark_eV": -5.2, "upper_mark_eV": -1.8}, "V 3d": {"electrons_per_atom": 2.9, "centre_eV": -3.3, "lower_mark_eV": -4.6, "upper_mark_eV": -1.5}, "O 2p": {"electrons_per_atom": 4.8, "centre_eV": -2.37, "lower_mark_eV": -4.7, "upper_mark_eV": -0.6}}, "shares_within_0.3_eV_of_the_valence_band_top_percent": {"O 2p": 98, "Nb 4d": 1, "the rest": 1}, "shares_within_0.3_eV_of_the_conduction_band_bottom_percent": {"Nb 4d": 84, "V 3d": 9, "O 2p": 6, "the rest": 1}, "shares_of_the_highest_filled_state_percent": {"O 2p": 98, "the rest": 1}, "shares_of_the_lowest_empty_state_percent": {"Nb 4d": 75, "V 3d": 19, "O 2p": 5, "the rest": 1}}, "structure": {"cell": {"a": 15.79, "c": 3.818}, "sites": [["Nb", "2a", 0, 0, 0], ["Nb", "8g", 0.106, 0.2183, 0.0002], ["Nb", "8g", 0.1161, 0.6752, 0.992], ["V", "2c", 0, 0.5, 0.25], ["O", "2b", 0, 0, 0.5], ["O", "8g", 0.012, 0.7204, 0.9924], ["O", "8g", 0.0515, 0.116, 0.0013], ["O", "8g", 0.055, 0.4271, 0.4894], ["O", "8g", 0.112, 0.2513, 0.4979], ["O", "8g", 0.1473, 0.6584, 0.5012], ["O", "8g", 0.1764, 0.783, 0.0076]], "relaxed_in": "r²SCAN", "starting_structure": "a calculated one from the Materials Project"}, "ground_state": {"method": "r²SCAN", "program": "our DFT code", "energy_above_hull_meV_per_atom": 0, "magnetic_order": "none"}, "run_times": {"this_property": ["Our DFT code, r²SCAN single point with density of states (35 atoms, 7×7×7 k-mesh, 15×15×15 k-mesh for the density of states): 9.0 min on 16 vCPUs (AMD EPYC)."]}}